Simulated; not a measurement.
{"formula": "Co3(AsO4)2", "space_group": "P2_1/c", "property": "magnetic ground state among collinear orders", "method": {"name": "r²SCAN+U (U = 2.3 eV on Co)", "program": "dft", "known_error": "On oxides and halides with a U in our tests, it told rightly whether a magnet has a net moment or is an antiferromagnet in 158 of 184, missed measured ordered moments by 0.3 μB on average, and gave an order to 10 of 11 that really have none. Its competing phases and elements may have used one too. Put on one zero, their energies agreed within 0.13 meV per atom in nine of ten, but about one magnetic run in fifty ended in another state."}, "notes": ["The moments are spins alone, and a site's is that within a sphere whose radius is about 0.4 of its atom's shortest bond.", "A label such as Co1 counts that element's sites, in the structure's order.", "In our tests on oxides, the gap in r²SCAN with a U missed measured ones by 0.5 eV on average, and was about as often too wide as too narrow."], "caution": "Some of these results are doubtful; see the notes after them.", "structure": {"cell": {"a": 6.479, "b": 8.526, "c": 11.186, "beta": 90.78}, "sites": [["Co", "4e", 0.1091, 0.1687, 0.0554], ["Co", "4e", 0.2416, 0.6682, 0.6402], ["Co", "4e", 0.389, 0.0553, 0.6244], ["As", "4e", 0.1027, 0.0452, 0.3559], ["As", "4e", 0.3916, 0.5854, 0.3661], ["O", "4e", 0.0369, 0.2309, 0.3958], ["O", "4e", 0.076, 0.0961, 0.6172], ["O", "4e", 0.1374, 0.0398, 0.2064], ["O", "4e", 0.1989, 0.5699, 0.4698], ["O", "4e", 0.2953, 0.6417, 0.2322], ["O", "4e", 0.3253, 0.5024, 0.9289], ["O", "4e", 0.4279, 0.211, 0.0784], ["O", "4e", 0.4721, 0.095, 0.8264]], "relaxed_in": "r²SCAN+U (U = 2.3 eV on Co)", "starting_structure": "a calculated one from the Materials Project"}, "values": {"magnetic_order": "antiferromagnetic", "kind_of_order_is_decided_in_this_method": true, "net_moment_μB_per_formula_unit": 0.0, "site_moments_μB": {"Co1": [2.6, -2.6], "Co2": [2.54, -2.54], "Co3": [2.59, -2.59], "O1": [0.05, -0.05], "O2": [0.04, -0.04], "O4": [0.03, -0.03], "O7": [0.05, -0.05], "O8": [0.05, -0.05]}, "list_of_orders": [{"order": "the ground state's order (spins opposed in none of the Co1–Co3 pairs at 3.06 Å, half of the Co1–Co2 pairs at 3.14 Å, all of the Co3–Co3 pairs at 3.29 Å and none of the Co2–Co3 pairs at 3.66 Å)", "energy_meV_per_magnetic_atom": -5.0}, {"order": "spins opposed in none of the Co1–Co3 pairs at 3.06 Å, half of the Co1–Co2 pairs at 3.14 Å, all of the Co3–Co3 pairs at 3.29 Å and all of the Co2–Co3 pairs at 3.66 Å", "energy_meV_per_magnetic_atom": -4.8}, {"order": "spins opposed in all of the Co1–Co3 pairs at 3.06 Å, none of the Co1–Co2 pairs at 3.14 Å, all of the Co3–Co3 pairs at 3.29 Å and all of the Co2–Co3 pairs at 3.66 Å", "energy_meV_per_magnetic_atom": -4.7}, {"order": "parallel spins", "energy_meV_per_magnetic_atom": 0}]}, "ground_state": {"method": "r²SCAN+U", "program": "dft", "energy_above_hull_meV_per_atom": 10}, "notes_on_the_results": {"notes": ["By their coarse meshes of k-points, the list's energies can be several meV off.", "The crystal lies 10 meV per atom above another structure of this formula, one from the Materials Project in space group P2_1/c too but with its atoms arranged differently.", "Spins are parallel out to 3.06 Å, and opposed in half of the Co1–Co2 pairs at 3.14 Å and in all of the Co3–Co3 pairs at 3.29 Å.", "This is the lowest state found from 70 collinear starts. The list's distances and energies, per Co, are from rougher runs with fewer k-points, on the structure relaxed from parallel spins. With the full k-points, and relaxed only where that promised a gain, this state lies 5.0 meV per Co below parallel spins. Relaxing this order promised next to no gain, so its structure is the one to which the parallel start relaxed. The list leaves out further states, from −4.5 up.", "The electrons with a U may settle in several states, and this is the lowest that a search found in this cell."]}}